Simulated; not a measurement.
{"formula": "UPdSn", "space_group": "P6_3/mmc", "property": "surface energy and work function", "of": {"face": "(1 1 -2 0)", "termination": "UPdSn, with UPdSn at 2.47 Å beneath it as cut"}, "method": {"name": "r²SCAN on a slab", "program": "dft", "known_error": "In our r²SCAN tests on four faces of Fe and Ni, work functions were 0.25 to 1.0 eV too low, and Fe's mean surface energy matched measurement; other magnets' are untested."}, "notes": ["The slab was started in the crystal's magnetic order, and no other was tried at the face.", "Its f electrons can settle in other orbitals than the crystal's, which isn't checked directly. In our tests that moved a metal's surface energy by about 0.1 J/m², and made an oxide's far too high.", "The surface stress is rough: in our test on one face of a metal, it went from 0.8 to 1.9 N/m with the mesh and the thickness.", "The moments are sizes, for each element's outermost atoms, however deep those lie. Each is within a sphere whose radius is about 0.4 of its atom's shortest bond, so a change in that bond at the face changes the value by that alone.", "The cut breaks 15.8 U–Pd (3.22 Å), 15.8 U–Sn (3.22 Å) and 7.9 Pd–Sn (2.85 Å) bonds per nm², for the two new faces together.", "The slab is bare and stoichiometric. A learned potential (PET-OMat) chose its cut and starting positions, from which r²SCAN relaxed it. A reconstruction may have been missed, and no other thickness was tried.", "The values leave out spin–orbit coupling.", "The remaining notes are on the crystal's structure and ground state.", "A partly filled 5f shell has several states in r²SCAN, and a calculation can end in one that is up to 0.1 eV per atom above the lowest, with another gap and another ranking of the magnetic orders. In our tests, r²SCAN's volumes for metals with moments on uranium ran from 4% too small to 7% too large.", "DFT can miss strong correlation in the 5f bands of uranium, so the real states at the Fermi level may be quite different.", "r²SCAN can give a metal moments that are too large, or that the real one lacks, and can choose the wrong order."], "caution": "The crystal's structure or ground state is in some doubt; see the notes after the results.", "values": {"surface_energy_J_per_m2": 1.23, "work_function_eV": 3.89, "tensile_surface_stress_averaged_over_directions_N_per_m": 2.1, "outer_atoms_move_out_from_slab_middle_A": {"U": -0.07, "Pd": -0.19, "Sn": 0.15}, "moment_within_spheres_of_topmost_atoms_μB": {"U": 2.71}, "their_moment_within_spheres_in_the_crystal_μB": {"U": 2.49}}, "structure": {"cell": {"a": 4.948, "c": 5.916}, "sites": [["U", "2a", 0, 0, 0], ["Pd", "2c", "1/3", "2/3", 0.25], ["Sn", "2d", "1/3", "2/3", 0.75]], "relaxed_in": "r²SCAN", "starting_structure": "a calculated one from the Materials Project", "slab": {"atoms": 36, "thickness_A": 14.9, "surface_cell": {"a": 5.92, "b": 8.57, "gamma": 90.0}}}, "ground_state": {"method": "r²SCAN", "program": "dft", "energy_above_hull_meV_per_atom": 0, "magnetic_order": "antiferromagnetic"}, "notes_on_the_results": {"notes": ["The remaining notes are on the crystal's structure and ground state.", "The ground state's moments on uranium are the spins alone, without the orbital moments that spin–orbit coupling brings. The real moments on uranium, and their order, may be quite different, and in many such metals they vanish."]}, "run_times": {"this_property": ["The learned potential PET-OMat, first guess at the structure, which DFT may not use (12 atoms): 8 s on 4 vCPUs (Intel Xeon).", "The learned potential PET-OMat, screening and relaxations of candidate slabs, 3 runs (at most 96 atoms): from 40 s (1 face) to 3.8 min (13 faces) on 16 vCPUs (AMD EPYC), summing to 5.2 min.", "r²SCAN relaxation in a fixed cell, 4 runs (spin-polarised, cell with vacuum): from 2.2 min (24 atoms, 56 k-points, 4 steps) to 7.1 min (24 atoms, 40 k-points, 9 steps) on 16 vCPUs (AMD EPYC), summing to 15 min.", "r²SCAN single point, 7 runs (spin-polarised): from 47 s (12 atoms, 847 k-points) to 4.0 min (36 atoms, 70 k-points, cell with vacuum) on 16 vCPUs, summing to 16 min.", "Together these used 9.6 vCPU-hours.", "These runs were for 4 cuts of its faces together."]}}